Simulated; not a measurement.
{"formula": "SrRuO3", "space_group": "I4/mcm", "property": "phonon spectrum", "method": {"name": "harmonic phonons by finite displacements in r²SCAN", "program": "Our DFT code for the forces and phonopy 4.13 for the interpolation, with our own scripts for the force constants and sums", "known_error": "In our tests of r²SCAN, 11 of 136 crystals with a measured structure had an imaginary mode, and in 7 crystals whose lowest mode was at 20i to 73i cm⁻¹, VASP's lay within 9 cm⁻¹ of it."}, "notes": ["The force constants are from frozen waves at 4 distinct wavevectors, on a superlattice that is at least 11 Å across.", "The electrons are smeared by 0.15 eV, which weakens any anomaly that comes from the Fermi surface.", "The zone's boundary is listed only where a wave doubles the cell.", "The k-points can move a metal's low modes far: in our tests a denser mesh raised one by half in one metal, and made a large imaginary one real in another.", "The spectrum is that of this magnetic state, and weak moments that the real metal lacks could hide an instability.", "The dispersion's lines are in the reciprocal axes of the conventional cell, and run from Γ up to the wave that doubles the primitive cell. A point with * is interpolated, which is least sure for the lowest branches, and can make a real mode imaginary.", "A negative frequency is an imaginary one.", "Wavevectors q are in the reciprocal axes of the conventional cell.", "The remaining notes are on the crystal's structure and ground state.", "A real form can lie above another if it is made at high pressure or temperature. DFT can also misrank two forms, as r²SCAN puts rutile above anatase, and hcp Co above bcc.", "Without a U, r²SCAN can turn an insulating oxide or halide with moments into a metal.", "r²SCAN can give a metal moments that are too large, or that the real one lacks, and can choose the wrong order."], "caution": "Some of these results are doubtful; see the notes after them.", "values": {"has_imaginary_modes": true, "most_imaginary_frequency_cm-1": -90, "most_imaginary_at": "Γ", "highest_frequency_cm-1": 663, "optical_frequencies_at_gamma_cm-1": [-90, -90, 140, 140, 145, 145, 156, 168, 223, 223, 236, 284, 284, 290, 293, 294, 314, 314, 353, 353, 395, 532, 555, 555, 601, 625, 645], "frequencies_at_zone_boundary_cm-1": {"q = (1/2, 1/2, 0)": [-87, 87, 107, 121, 122, 134, 136, 148, 156, 187, 217, 218, 241, 262, 269, 280, 291, 298, 300, 306, 343, 382, 388, 424, 524, 537, 543, 601, 610, 625], "q = (1/2, 0, 1/2)": [89, 89, 104, 104, 116, 116, 164, 164, 182, 182, 215, 215, 234, 234, 253, 253, 315, 315, 323, 323, 347, 347, 392, 392, 610, 610, 616, 616, 620, 620], "q = (0, 0, 1)": [96, 96, 102, 102, 103, 137, 151, 151, 194, 197, 197, 217, 217, 236, 238, 290, 290, 311, 315, 315, 317, 317, 412, 425, 515, 552, 552, 601, 615, 618]}, "dispersion_cm-1": {"(ζ, 0, 0)": {"ζ = 0": [-90, -90, 0, 0, 0, 140, 140, 145, 145, 156, 168, 223, 223, 236, 284, 284, 290, 293, 294, 314, 314, 353, 353, 395, 532, 555, 555, 601, 625, 645], "ζ = 1/2*": [72, 91, 99, 109, 120, 129, 144, 146, 182, 187, 189, 217, 241, 259, 275, 285, 288, 301, 320, 322, 334, 368, 395, 396, 563, 607, 613, 616, 617, 663], "ζ = 1": [96, 96, 102, 102, 103, 137, 151, 151, 194, 197, 197, 217, 217, 236, 238, 290, 290, 311, 315, 315, 317, 317, 412, 425, 515, 552, 552, 601, 615, 618]}, "(ζ, ζ, 0)": {"ζ = 0": [-90, -90, 0, 0, 0, 140, 140, 145, 145, 156, 168, 223, 223, 236, 284, 284, 290, 293, 294, 314, 314, 353, 353, 395, 532, 555, 555, 601, 625, 645], "ζ = 1/4*": [-86, 76, 87, 106, 121, 127, 139, 144, 150, 168, 173, 232, 245, 250, 260, 287, 287, 298, 311, 313, 352, 372, 375, 387, 548, 563, 597, 597, 629, 652], "ζ = 1/2": [-87, 87, 107, 121, 122, 134, 136, 148, 156, 187, 217, 218, 241, 262, 269, 280, 291, 298, 300, 306, 343, 382, 388, 424, 524, 537, 543, 601, 610, 625]}, "(0, 0, ζ)": {"ζ = 0": [-90, -90, 0, 0, 0, 140, 140, 145, 145, 156, 168, 223, 223, 236, 284, 284, 290, 293, 294, 314, 314, 353, 353, 395, 532, 555, 555, 601, 625, 645], "ζ = 1/2*": [59, 59, 101, 101, 116, 129, 137, 137, 150, 150, 178, 216, 216, 237, 238, 287, 287, 301, 315, 315, 341, 341, 360, 411, 554, 554, 579, 584, 601, 626], "ζ = 1": [96, 96, 102, 102, 103, 137, 151, 151, 194, 197, 197, 217, 217, 236, 238, 290, 290, 311, 315, 315, 317, 317, 412, 425, 515, 552, 552, 601, 615, 618]}}, "density_of_states": {"bin_width_cm-1": 40, "percent_of_modes": [0, 2, 13, 9, 9, 9, 8, 12, 8, 5, 3, 0, 0, 3, 6, 10, 1], "percent_imaginary": 1.1}, "mean_frequency_cm-1": null, "zero_point_energy_meV_per_atom": null, "vibrational_entropy_J_per_K_mol_atoms": null, "isochoric_heat_capacity_J_per_K_mol_atoms": null}, "structure": {"cell": {"a": 5.519, "c": 7.965}, "sites": [["Sr", "4b", 0, 0.5, 0.25], ["Ru", "4c", 0, 0, 0], ["O", "4a", 0, 0, 0.25], ["O", "8h", 0.2059, 0.7059, 0]], "relaxed_in": "r²SCAN", "starting_structure": "a calculated one from the Materials Project"}, "ground_state": {"method": "r²SCAN", "program": "our DFT code", "energy_above_hull_meV_per_atom": 6, "magnetic_order": "ferromagnetic"}, "notes_on_the_results": {"notes": ["The imaginary modes weren't calculated again with more k-points, although too few can make one where the bands are steep.", "There are imaginary modes at 2 of the 4 wavevectors that were calculated. The lowest calculated mode is 90i cm⁻¹ at Γ. It has 95% of its kinetic energy on O. O moves furthest. So in r²SCAN the crystal would distort at 0 K, but that functional can invent such a mode in a magnetic metal. In our test it gave a stable ferromagnet (hcp Co) a mode of about 250i cm⁻¹ in two codes, where PBEsol has a real one at 266 cm⁻¹.", "The sums over the modes don't count as values, since they need every mode to be real. With every imaginary mode, which is 1.1% of all, taken as a real one of the same size, the sums over the zone give a mean frequency of 299 cm⁻¹, a zero-point energy of 55.6 meV per atom, and at 298 K an entropy of 23.1 and a heat capacity of 20.5 J/(K·mol of atoms). The lowest gap in the spectrum runs from 425 to 515 cm⁻¹.", "It's calculated as a metal, without LO–TO splitting, so if the real crystal has a gap, the top of each band of modes may be too low.", "The forces are those of its calculated ferromagnetic order at 0 K.", "The remaining notes are on the crystal's structure and ground state.", "The crystal lies 6 meV per atom above another structure of this formula, one from the Materials Project in space group Pnma.", "The Ru ions lie on a symmetry axis and, by a rough count from the net moment, may have their d level partly filled, and no run started from a Jahn–Teller distortion that alternates from ion to ion. So r²SCAN could have missed a gap that needs such a distortion, or an order of the orbitals or charges.", "The ground state leaves out spin–orbit coupling, which is strong on Ru, and can change or remove the moments, and with them the order and any gap."]}, "run_times": {"this_property": ["Our DFT code, r²SCAN single point, 26 runs (spin-polarised): from 17 s (10 atoms, 10×10×10 k-mesh) to 2.3 min (20 atoms, 500 k-points) on 16 vCPUs (AMD EPYC), summing to 39 min.", "phonopy, phonon spectrum and thermal properties from given force constants (10 atoms): 2 s on 4 vCPUs (Intel Xeon).", "phonopy, phonon density of states from given force constants (10 atoms): 2 s on 4 vCPUs (Intel Xeon).", "phonopy, phonon dispersion from given force constants (10 atoms): 1 s on 4 vCPUs (Intel Xeon).", "Together these used 11 vCPU-hours."]}}